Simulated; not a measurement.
{"formula": "Rb3BaPu2O9", "space_group": "Cm", "property": "electric field gradients and quadrupole couplings", "method": {"name": "r²SCAN+U (U = 1 eV on Pu)", "program": "dft", "known_error": "In our tests on 74 crystals, none a known magnet or with a U, 83 quadrupole couplings lay typically 10% from the measured ones, but small ones can be far off, and in four salts with nearly degenerate d orbitals Fe's Mössbauer splittings were mostly 1.6 to 3 times too large."}, "notes": ["The gradients are for atoms at rest. Vzz is the tensor's principal value of largest size. A coupling is the size of eQVzz/h, for the isotope's tabulated quadrupole moment Q (Stone, IAEA, INDC(NDS)-0833, 2021). A site's number counts its element's sites in the structure's order.", "Spin–orbit coupling is left out, which can move the gradients at and beside Pu. In our tests it moved some heavy elements' by next to nothing, and Bi's in Bi₂Se₃ by over half.", "The gradients are those of the magnetic state, whose order, uneven filling of the orbitals or slight distortion can give a site a gradient or an asymmetry that the structure's symmetry forbids. Where it makes a site's atoms differ, the largest is given. An NQR line leaves out the hyperfine field of that order, which would split it.", "The remaining notes are on the crystal's structure and ground state.", "With spin–orbit coupling a gap in r²SCAN+U is usually too narrow, so it needn't be nearer the real one than the gap without.", "r²SCAN+U can choose the wrong magnetic order, or give one to a crystal that really has none.", "With a U, an order of the f orbitals can distort a crystal far more than it really does."], "caution": "Some of these results are doubtful; see the notes after them.", "structure": {"cell": {"a": 10.928, "b": 6.236, "c": 7.819, "beta": 90}, "sites": [["Rb", "2a", 0, 0, 0], ["Rb", "2a", 0.3315, 0, 0.3371], ["Rb", "2a", 0.6647, 0, 0.6695], ["Ba", "2a", 0.9993, 0, 0.5031], ["Pu", "2a", 0.3294, 0, 0.8495], ["Pu", "2a", 0.6665, 0, 0.1515], ["O", "2a", 0.1781, 0, 0.7079], ["O", "2a", 0.5218, 0, 0.0007], ["O", "2a", 0.8057, 0, 0.2994], ["O", "4b", 0.0899, 0.2792, 0.2942], ["O", "4b", 0.2532, 0.2484, 0.007], ["O", "4b", 0.4032, 0.2183, 0.7032]], "relaxed_in": "r²SCAN+U (U = 1 eV on Pu)", "starting_structure": "a calculated one from the Alexandria database"}, "values": {"sites": {"Rb1": {"Vzz_1e21_V_per_m2": 0.83, "asymmetry": 0.46, "Vzz_axis": "at 32° to its shortest bond (to O)", "isotope": "87Rb", "quadrupole_coupling_size_MHz": 2.68, "highest_NQR_line_MHz": 1.39}, "Rb2": {"Vzz_1e21_V_per_m2": -0.93, "asymmetry": 0.73, "Vzz_axis": "at 35° to its shortest bond (to O)", "isotope": "87Rb", "quadrupole_coupling_size_MHz": 2.99, "highest_NQR_line_MHz": 1.62}, "Rb3": {"Vzz_1e21_V_per_m2": 0.8, "asymmetry": 0.25, "Vzz_axis": "at 81° to its shortest bond (to O)", "isotope": "87Rb", "quadrupole_coupling_size_MHz": 2.59, "highest_NQR_line_MHz": 1.31}, "Ba": {"Vzz_1e21_V_per_m2": -7.14, "asymmetry": 0.02, "isotope": "137Ba", "quadrupole_coupling_size_MHz": 40.8, "highest_NQR_line_MHz": 20.4}, "Pu1": {"Vzz_1e21_V_per_m2": null}, "Pu2": {"Vzz_1e21_V_per_m2": null}, "O1": {"Vzz_1e21_V_per_m2": -2.11, "asymmetry": 0.66, "isotope": "17O", "quadrupole_coupling_size_MHz": 1.31, "highest_NQR_line_MHz": 0.366}, "O2": {"Vzz_1e21_V_per_m2": 7.05, "asymmetry": 0.07, "isotope": "17O", "quadrupole_coupling_size_MHz": 4.36, "highest_NQR_line_MHz": 1.31}, "O3": {"Vzz_1e21_V_per_m2": 5.52, "asymmetry": 0.04, "isotope": "17O", "quadrupole_coupling_size_MHz": 3.41, "highest_NQR_line_MHz": 1.02}, "O4": {"Vzz_1e21_V_per_m2": 4.33, "asymmetry": 0.18, "isotope": "17O", "quadrupole_coupling_size_MHz": 2.68, "highest_NQR_line_MHz": 0.8}, "O5": {"Vzz_1e21_V_per_m2": 7.43, "asymmetry": 0.14, "isotope": "17O", "quadrupole_coupling_size_MHz": 4.6, "highest_NQR_line_MHz": 1.37}, "O6": {"Vzz_1e21_V_per_m2": 4.15, "asymmetry": 0.85, "isotope": "17O", "quadrupole_coupling_size_MHz": 2.57, "highest_NQR_line_MHz": 0.696}}}, "ground_state": {"method": "r²SCAN+U", "program": "dft", "energy_above_hull_meV_per_atom": 71, "magnetic_order": "ferrimagnetic"}, "notes_on_the_results": {"notes": ["In 10²¹ V/m², Vzz comes out as +18.5 (asymmetry 0.92) at Pu1 and +27.0 (asymmetry 0.80) at Pu2. That isn't given as a value, since the f shell may be partly filled, and this calculation can't be relied on for which of its orbitals are filled.", "Where the asymmetry is near 1, Vzz's sign and axis say little.", "The remaining notes are on the crystal's structure and ground state.", "The crystal's relaxation began in space group P-3m1 with 15 atoms in the primitive cell, and didn't keep that symmetry.", "The ground state's moments on plutonium are the spins alone, without the orbital moments that spin–orbit coupling brings. The real moments on plutonium, and their order, may be quite different, or they may vanish.", "The electrons with a U may settle in several states, and this is the lowest that a search found in this cell."]}, "run_times": {"this_property": ["r²SCAN+U single point with electric field gradients (15 atoms, 144 k-points, spin-polarised): 44 s on 16 vCPUs (Intel Xeon)."]}}